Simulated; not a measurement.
{"formula": "Li2SnBr4", "space_group": "C2/m", "property": "spin–orbit splittings at the band edges", "method": {"name": "r²SCAN with spin–orbit coupling", "program": "dft", "known_error": "In our tests on 11 semiconductors with no atom heavier than tellurium, r²SCAN's split-off energies were typically 5% under the measured ones (in Carrier and Wei, arXiv:cond-mat/0403409), while its gaps are usually too narrow, and its spin splittings have had only one test against measurement (Sakano et al., arXiv:1205.3005)."}, "notes": ["The bands, and so the gap, were made self-consistent with spin–orbit coupling, with no atom moved.", "The crystal has an inversion, which with time reversal keeps every level twofold, so no band's spins are split.", "Coordinates of k are in the reciprocal axes of the conventional cell.", "The remaining notes are on the crystal's structure and ground state.", "The gap of a halide in r²SCAN+rVV10 is typically 25 to 35% too narrow, by our tests."], "caution": "The crystal's structure or ground state is in some doubt; see the notes after the results.", "structure": {"cell": {"a": 14.26, "b": 4.298, "c": 6.664, "beta": 109.95}, "sites": [["Li", "4i", 0.2923, 0, 0.3449], ["Sn", "2a", 0, 0, 0], ["Br", "4i", 0.1322, 0, 0.4555], ["Br", "4i", 0.362, 0, 0.0356]], "relaxed_in": "r²SCAN+rVV10", "starting_structure": "a calculated one from the Alexandria database"}, "values": {"r²SCAN_gap_without_the_coupling_eV": 2.62, "r²SCAN_gap_with_the_coupling_eV": 2.56, "valence_top_at": "near k = (0.02, 0.31, 0.08)", "conduction_bottom_at": "zone-boundary point k = (1, 0, 0)", "valence_spin_splitting_meV": 0, "valence_spin_splitting_coefficient_α_eV_Å": 0, "conduction_spin_splitting_meV": 0, "conduction_spin_splitting_coefficient_α_eV_Å": 0}, "ground_state": {"method": "r²SCAN+rVV10", "program": "dft", "energy_above_hull_meV_per_atom": 47, "magnetic_order": "none"}, "notes_on_the_results": {"notes": ["Without the coupling, neither edge is a threefold level that lies clear of the other bands, so no split-off energy is given.", "The remaining notes are on the crystal's structure and ground state.", "The crystal's relaxation moved far from the starting structure."]}, "run_times": {"this_property": ["r²SCAN single point, 2 runs (7 atoms): 5 s (60 k-points) and 13 s (225 k-points) on 4 vCPUs (Intel Xeon).", "r²SCAN single point with band energies, 3 runs (7 atoms, 60 k-points): from 11 s (bands at 20 k-points) to 14 s (bands at 108 k-points) on 4 vCPUs (Intel Xeon), summing to 36 s.", "r²SCAN+SOC single point with band energies (7 atoms, 60 k-points, with a search for the band edges over many further k-points): 6 s on 16 vCPUs (AMD EPYC).", "Together these used 5.2 vCPU-minutes."]}}